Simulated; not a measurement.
{"reaction": "[SnCl₃(OH)₂(H₂O)]⁻ + 2 H⁺ + 2 e⁻ ⇌ [SnCl₃]⁻ + 3 H₂O", "what": "Reduction of Sn(IV) with 3 × chloride, at a net charge of −1, to Sn(II), with a proton for each electron", "ligand": {"name": "chloride", "as_a_neutral_molecule": "HCl", "SMILES_without_its_movable_protons,_and_with_its_donors_numbered": "[Cl-:1]"}, "about": "An equilibrium in water at 25 °C and infinite dilution, of the sort that decides what wet etches, cleans and polishes dissolve and keep in solution. A complex here has one central atom, and is given in its lowest form found, with whatever number of bound waters that has. Ions and ligands are crossed to fill series, so many of these species would really precipitate, polymerise or react further, or form too slowly to be seen, and none of that is considered.", "series": ["Reduction of M(IV) with 3 × chloride, at a net charge of −1, to M(II), with a proton for each electron", "Reduction of Sn(IV) with 3 × L, at a net charge of −1, to Sn(II), with a proton for each electron", "Reduction of Sn(IV) with n × chloride, at a net charge of −1, to Sn(II), with a proton for each electron", "Reduction of Sn(IV) with 3 × chloride, at a net charge of q, to Sn(II), with a proton for each electron"], "method": {"solvent": "There are two models of the water, both inside a continuum. The fuller one gives each solute 12 explicit outer waters, beyond any that are bound to its centre. The other has no outer waters. The continuum has no hydrogen bonds, and hydrates small or highly charged ions too weakly, so without outer waters a reaction that neutralises charge is often too favourable by many powers of ten.", "structures": "The learned potential OrbMol-v2, with a cheap continuum and corrections from DFT, searched the number of bound waters, the donors, the protons' places, the shape and the conformation. The lowest forms were then relaxed in B3LYP-D4 by PySCF, in C-PCM water with SMD's radii, with def2-SVP on H to F, def2-TZVP on heavier atoms (less the main groups' f functions), and diffuse functions on N, chalcogens and halogens. They were ranked by their free energy in ωB97M-V, the main method, less 8 kJ/mol for each bound water, which is our estimate of its gain from outer waters. The lowest was given outer waters, as were any close second and any likely form with one or two more bound waters, which may last only among outer ones. The lowest of those was then taken, by that method and the potential's vibrations, or by DFT's own where those were in doubt. It's used in every method. The model with no outer waters uses the form from which that cluster was begun, which needn't be its own lowest. Except under its clusters, a species is described below as it is with no outer waters.", "outer_waters": "The learned potential searched about 250 arrangements of the outer waters on that form, and B3LYP-D4 relaxed the whole of the likeliest cluster in which the solute keeps its protons and ligands. Its vibrations are from one-sided differences of DFT's forces, less the potential's estimate of their anharmonic error. A solute X has the chemical potential of X(H₂O)₁₂, less that of (H₂O)₁₂ at a twelfth of the liquid's concentration. One minimum so stands for the liquid's many arrangements. Bound waters may come off as it relaxes, which leaves more than 12 outer ones, and those further ones are subtracted at water's own chemical potential. The solute's conformation isn't searched again among the waters, so it may keep an inner hydrogen bond that they would really open. A free ligand, or an ion with only water's ligands, usually has the mean of two or three independent searches. Any CCSD(T) value with outer waters is ωB97M-V's, plus what CCSD(T) changes in the reaction without them, in which each proton is for this counted as H₃O⁺ less H₂O. There is none if a species has another form among the waters.", "free_energies": "All methods share the terms for nuclear motion: a rigid rotor with B3LYP-D4's unscaled harmonic vibrations, from differences of its forces, with Grimme's free-rotor entropy for modes under about 100 cm⁻¹. Small imaginary wavenumbers, which waters' nearly free turns often give, count as real. The terms include the spin's multiplicity and the symmetry number, which for a complex and its clusters is that of its donors on the nearest ideal polyhedron, halved if it's chiral and its ligand isn't. A linear complex has the whole molecule's, if that is larger. Other forms, conformers and orbital degeneracy aren't counted. Solutes are at 1 mol/L, and water is the pure liquid.", "energies": "Final energies are single points by PySCF, in the def2-TZVPD basis with density fitting, in SMD's continuum of water at 25 °C, with SMD18's radii for Br and I and at least 2 Å for each metal. Elements past Kr have def2's scalar-relativistic core potentials, and there is no other relativity, no spin–orbit coupling and no counterpoise correction. The second continuum is C-PCM, with 1.2 times the van der Waals radii (1.32 Å for H, and at least 2.4 Å for metals) and no surface tensions. The values in a vacuum are on the same structures. There most ions with two or more negative charges don't bind their last electrons, which only the basis holds in. CCSD(T) is a composite estimate of its basis limit in a vacuum, with ωB97M-V's solvation energy added: Hartree–Fock in quadruple zeta, MP2's correlation extrapolated from triple and quadruple zeta (both by PySCF), and Psi4's DLPNO-CCSD(T) less its local MP2 in triple zeta, with its normal cut-offs, but for a tight one on pairs and looser ones on triples. The bases are jun-cc-pV(n+d)Z for H, B to F and Al to Cl, cc-pwCVnZ for the d block, and aug-cc-pwCVnZ less its highest diffuse shell for the heavier p block, with core potentials from Cu on. The d block's outer cores and the heavier p block's d shells are correlated, and other cores are frozen. On 14 small reactions of ours, the local approximation was 0.014 eV (0.6% of their mean size) from canonical CCSD(T) on average, and at most 0.04 eV (3%), and bound every complex a little too weakly.", "water": "With outer waters, a water molecule's chemical potential is the step from (H₂O)₁₂ to (H₂O)₁₃, by the means of about 16 searches of each. Without them, it's that of one molecule in the continuum, at 55.34 mol/L.", "electrons": "The electron is at the standard hydrogen electrode, with H₂ gas at 1 bar calculated in the same method.", "properties": "Charges, spins and Wiberg's bond orders are of ωB97M-V's orbitals in SMD, in intrinsic atomic orbitals that are built on the free atoms' Hartree–Fock orbitals. The frontier levels are that calculation's too, where the lowest empty one is often a diffuse state, and the dipole is about the centre of mass.", "tests": "Of 464 species that were searched again with twice the starts, 13 came out over 14 kJ/mol lower with outer waters, which is 2.5 powers of ten in a constant, and 13 as much higher. The largest fall was 25 kJ/mol. Of 925 searches of outer waters on ions that had several, 1 ended over 25 kJ/mol above their middle one, or the lower of two. Such a stray is left out, but wouldn't be noticed in a complex with a ligand, which nearly always has only one. In 189 reactions with no outer waters, ωB97M-V/def2-QZVPPD was 2.9 kJ/mol from the main method on average (4.2% of their free energies' mean size). In 189 reactions with no outer waters, ωB97M-V by Psi4 was 0.9 kJ/mol from the main method on average (1.3% of their free energies' mean size).", "runs": "The runs below include those on rival forms, whose warnings needn't apply to the forms that are used."}, "results": [{"model": "with 12 outer waters", "equation": "[SnCl₃(OH)₂(H₂O)]⁻ + 2 H⁺ + 2 e⁻ ⇌ [SnCl₃]⁻ + 3 H₂O", "known_error": "Against 76 potentials that were measured, or follow from measured constants, ωB97M-V's values with 12 outer waters were 0.20 V off on average (34% of their mean size), with a mean error of +0.12. The other methods' average misses were: PBE0-D3(BJ) 0.19, r²SCAN-D4 0.31, CCSD(T) 0.08 (on 12). Between like-charged cases that differ only in the ion or the ligand, the 104 changes were off by 35% of their measured mean size, and 96% of the 83 of 0.2 V or more had the right sign. Within one oxidation state, the 46 changes were off by 14% of their measured mean size, and 100% of the 35 of 0.2 V or more had the right sign. The check of ωB97M-V, whose marks were 0.3 V, 50% and 85%, was passed. For the 6 with this case's charges, the mean error was +0.17, with a standard deviation of 0.39. For the 4 with this ion, the mean error was −0.08. For the 6 with this ligand, the mean error was +0.02, with a standard deviation of 0.19.", "scatter": "Independent searches of one solute's outer waters scatter by about 6 kJ/mol, which here is a standard deviation of about 0.04 in the value.", "standard potential against the hydrogen electrode, in V": {"ωB97M-V": 0.23, "PBE0-D3(BJ)": 0.36, "r²SCAN-D4": 0.15, "CCSD(T)": 0.22}, "agreement": "The 4 methods agree in sign, and span 0.21, or 91% of ωB97M-V's value. They share the structures and the model of the water, whose errors aren't in that spread."}, {"model": "with no outer waters", "equation": "[SnCl₃(OH)₂(H₂O)]⁻ + 2 H⁺ + 2 e⁻ ⇌ [SnCl₃]⁻ + 3 H₂O", "known_error": "Against 76 potentials that were measured, or follow from measured constants, ωB97M-V's values with no outer waters were 0.47 V off on average (83% of their mean size), with a mean error of +0.43. The other methods' average misses were: PBE0-D3(BJ) 0.36, r²SCAN-D4 0.27, LC-ωPBE-D3(BJ) 0.44, CCSD(T) 0.29 (on 12). Between like-charged cases that differ only in the ion or the ligand, the 104 changes were off by 29% of their measured mean size, and 99% of the 83 of 0.2 V or more had the right sign. Within one oxidation state, the 46 changes were off by 18% of their measured mean size, and 100% of the 35 of 0.2 V or more had the right sign. The check of ωB97M-V, whose marks were 0.3 V, 50% and 85%, was missed. For the 6 with this case's charges, the mean error was +0.29, with a standard deviation of 0.45. For the 4 with this ion, the mean error was +0.70. For the 6 with this ligand, the mean error was +0.51, with a standard deviation of 0.38.", "standard potential against the hydrogen electrode, in V": {"ωB97M-V": 0.47, "PBE0-D3(BJ)": 0.56, "r²SCAN-D4": 0.38, "LC-ωPBE-D3(BJ)": 0.39, "CCSD(T)": 0.47}, "agreement": "The 5 methods agree in sign, and span 0.18, or 38% of ωB97M-V's value. They share the structures and the model of the water, whose errors aren't in that spread.", "in_another_continuum": {"ωB97M-V in C-PCM": 0.48}}], "change_per_unit_of_pH_V": -0.059, "free_energy's_parts_kJ_per_mol, with H₂ as the reductant": {"ωB97M-V energy in a vacuum": -30.6, "ωB97M-V SMD solvation": -27.9, "B3LYP-D4 nuclear motion, with spin and symmetry": -32.1, "total with no outer waters": -90.6, "ωB97M-V change to the model with outer waters": 47.2, "total with 12 outer waters": -43.4}, "species": [{"species": "[SnCl₃(OH)₂(H₂O)]⁻", "spin": "singlet", "coordination_number": 6, "shape": "octahedral", "opposite_each_other": ["Cl and H₂O", "Cl and OH", "Cl and OH"], "bonds_to_the_centre": [{"donor": "Cl", "B3LYP-D4_lengths_Å": [2.451, 2.47, 2.479], "ωB97M-V_bond_orders": [0.62, 0.61, 0.6]}, {"donor": "OH", "B3LYP-D4_lengths_Å": [2.033, 2.034], "ωB97M-V_bond_orders": [0.58, 0.58]}, {"donor": "H₂O", "B3LYP-D4_lengths_Å": [2.351], "ωB97M-V_bond_orders": [0.23]}], "ωB97M-V_charges_e": {"Sn": 1.59, "Cl, on average": -0.53, "OH, on average": -0.58, "H₂O": 0.16}, "most_positive_proton": {"on": "O", "ωB97M-V_charge_e": 0.436, "B3LYP-D4_bond_length_Å": 0.974}, "ωB97M-V_levels_eV": {"highest filled": -10.24, "lowest empty": -0.028}, "ωB97M-V_dipole_D": 7.49, "ωB97M-V_SMD_solvation_energy_kJ_per_mol": -263.6, "CCSD_T1_diagnostic": 0.0129, "B3LYP-D4_zero_point_energy_kJ_per_mol": 140.5, "symmetry_number": 1, "searched": {"relaxations by the learned potential": 352, "constitutions ranked by DFT": 9, "forms that DFT began to relax": 9}, "other_forms": [{"form": "[SnCl₃(OH)₂]⁻", "spin": "singlet", "shape": "trigonal bipyramidal", "donors": {"Cl": 3, "OH": 2}, "free_energy_above_it_with_no_outer_waters_kJ_per_mol": {"ωB97M-V": 3.3, "PBE0-D3(BJ)": -1.8, "r²SCAN-D4": 5.2, "LC-ωPBE-D3(BJ)": -0.6}}], "B3LYP-D4_harmonic_wavenumbers_cm⁻¹": "66 100 104 128 139 144 156 158 183 206 222 232 243 251 277 288 506 515 538 626 841 880 1581 3723 3791 3792 3798", "B3LYP-D4_atoms_Å": "Sn 0.000 0.000 0.000; Cl -1.938 1.480 -0.246; Cl 0.956 0.588 -2.211; Cl 1.435 1.691 1.088; O -0.842 -1.673 -0.794; O -0.516 -0.772 1.809; O 1.912 -1.349 0.229; H 1.735 -2.244 -0.110; H -0.229 -0.180 2.522; H -0.799 -1.642 -1.762; H 2.702 -1.044 -0.252", "its_clusters_with_outer_waters": [{"hydrogen_bonds_given_to_the_outer_waters": 4, "hydrogen_bonds_taken_from_them": 6, "ωB97M-V_charge_on_them_e": -0.07, "B3LYP-D4_bonds_to_the_centre_Å": {"Cl": [2.452, 2.483, 2.517], "OH": [2.033, 2.054], "H₂O": [2.215]}, "ωB97M-V_chemical_potential_less_that_with_no_outer_waters_kJ_per_mol": -1.8}], "the_first_cluster's_B3LYP-D4_atoms_Å": "Sn 0.000 0.000 0.000; Cl -1.678 1.760 -0.500; Cl 0.604 -0.219 -2.434; Cl 1.851 1.578 0.309; O -1.355 -1.527 -0.225; O -0.359 0.034 2.001; O 1.538 -1.567 0.292; H 1.153 -2.481 0.244; H -1.311 -0.084 2.221; H -1.685 -1.679 -1.136; H 2.119 -1.533 1.117; O 0.798 -1.345 3.943; H 0.350 -0.842 3.202; H 0.275 -2.175 4.058; O -4.717 -3.072 -0.968; H -4.955 -4.009 -1.034; H -4.257 -2.982 -0.096; O 0.004 -3.803 0.030; H -0.608 -3.016 -0.011; H 0.068 -4.048 -0.918; O -2.953 -0.441 2.984; H -3.168 -1.251 2.461; H -3.629 0.205 2.732; O -0.133 -3.625 -2.804; H -1.043 -3.250 -2.765; H 0.430 -2.833 -2.808; O -2.619 -2.391 -2.638; H -2.748 -1.473 -2.965; H -3.416 -2.627 -2.105; O -1.590 -4.776 2.017; H -1.810 -5.719 1.994; H -0.970 -4.617 1.263; O -3.241 -2.606 1.313; H -2.535 -2.168 0.763; H -2.807 -3.426 1.634; O 0.720 0.203 6.207; H 0.760 -0.369 5.400; H 1.493 -0.055 6.730; O -2.497 0.297 -3.412; H -1.524 0.225 -3.399; H -2.682 0.798 -2.598; O -0.670 -3.641 4.351; H -1.003 -4.069 3.526; H -1.469 -3.400 4.844; O 3.014 -1.620 2.465; H 2.268 -1.544 3.121; H 3.548 -0.820 2.588"}, {"species": "[SnCl₃]⁻", "spin": "singlet", "coordination_number": 3, "shape": "trigonal pyramidal", "bonds_to_the_centre": [{"donor": "Cl", "B3LYP-D4_lengths_Å": [2.557, 2.557, 2.558], "ωB97M-V_bond_orders": [0.64, 0.64, 0.64]}], "ωB97M-V_charges_e": {"Sn": 0.79, "Cl, on average": -0.6}, "ωB97M-V_levels_eV": {"highest filled": -8.656, "lowest empty": 0.769}, "ωB97M-V_dipole_D": 6.88, "ωB97M-V_SMD_solvation_energy_kJ_per_mol": -199.1, "CCSD_T1_diagnostic": 0.0131, "B3LYP-D4_zero_point_energy_kJ_per_mol": 5.8, "B3LYP-D4_symmetric_stretch_of_the_bonds_to_the_centre_cm⁻¹": 247, "symmetry_number": 3, "searched": {"relaxations by the learned potential": 352, "constitutions ranked by DFT": 8, "forms that DFT began to relax": 11}, "B3LYP-D4_harmonic_wavenumbers_cm⁻¹": "90 91 111 213 214 247", "B3LYP-D4_atoms_Å": "Sn 0.000 0.000 0.000; Cl -2.452 0.661 -0.305; Cl 0.869 2.389 -0.275; Cl -0.086 0.122 2.553", "forms_compared_with_outer_waters": {"about": "Each is from its own search, and as DFT left it. Their free energies are by ωB97M-V and the learned potential's vibrations, and are unsure by about 10 kJ/mol. ", "forms": [{"form": "[SnCl₃]⁻", "spin": "singlet", "shape": "trigonal pyramidal", "donors": {"Cl": 3}, "free_energy_kJ_per_mol": 0}, {"form": "[SnCl₃(H₂O)]⁻", "spin": "singlet", "shape": "seesaw", "donors": {"Cl": 3, "H₂O": 1}, "free_energy_kJ_per_mol": 14}]}, "its_clusters_with_outer_waters": [{"hydrogen_bonds_given_to_the_outer_waters": 0, "hydrogen_bonds_taken_from_them": 6, "ωB97M-V_charge_on_them_e": -0.24, "B3LYP-D4_bonds_to_the_centre_Å": {"Cl": [2.554, 2.583, 2.611]}, "ωB97M-V_chemical_potential_less_that_with_no_outer_waters_kJ_per_mol": 18.3}], "the_first_cluster's_B3LYP-D4_atoms_Å": "Sn 0.000 0.000 0.000; Cl -1.096 1.821 1.417; Cl 0.681 1.692 -1.869; Cl 2.278 0.160 1.207; O 3.276 7.077 0.370; H 2.804 6.389 0.902; H 2.839 7.913 0.591; O 1.766 7.565 -4.138; H 1.936 7.008 -3.340; H 1.004 8.113 -3.899; O 3.585 3.484 -2.033; H 2.839 2.884 -2.203; H 3.181 4.387 -2.067; O 1.440 4.440 4.160; H 1.329 3.458 4.123; H 2.210 4.587 4.730; O -2.508 2.579 -2.273; H -2.537 3.392 -1.712; H -1.588 2.268 -2.193; O 2.317 5.952 -1.975; H 2.721 6.439 -1.217; H 1.505 5.554 -1.581; O 3.749 3.037 0.688; H 3.745 3.187 -0.290; H 3.308 2.175 0.805; O -2.449 4.845 -0.674; H -1.465 4.879 -0.575; H -2.680 5.644 -1.170; O 1.998 4.953 1.517; H 1.799 4.817 2.476; H 2.640 4.237 1.273; O 0.984 1.738 3.884; H 0.241 1.759 3.247; H 1.686 1.291 3.380; O -2.932 3.217 -4.923; H -2.761 3.016 -3.971; H -2.327 3.943 -5.133; O 0.281 4.684 -0.573; H 0.799 4.759 0.270; H 0.395 3.757 -0.854"}], "run_times": ["a search by a learned potential (OrbMol-v2, with a cheap continuum), with single points by B3LYP-D4 in C-PCM water in PySCF, 3 runs (3 to 11 atoms): 18 to 122 s each on 8 vCPUs (AMD EPYC).", "relaxation of the likeliest forms by B3LYP-D4 in C-PCM water, in PySCF, 2 runs (10 to 11 atoms): 223 to 321 s each on 8 vCPUs (AMD EPYC).", "a search by a learned potential (OrbMol-v2, with a cheap continuum), with single points and forces by B3LYP-D4 in C-PCM water in PySCF, 2 runs (10 to 11 atoms): 88 to 117 s each on 8 vCPUs (AMD EPYC).", "relaxation of the likeliest forms by B3LYP-D4 in C-PCM water, in PySCF, 2 runs (3 to 7 atoms): 17 to 105 s each on 4 vCPUs (AMD EPYC).", "vibrations by B3LYP-D4 in C-PCM water, in PySCF, 4 runs (2 to 8 atoms): 5 to 158 s each on 4 vCPUs (AMD EPYC, Intel Xeon).", "def2-TZVPD single points in PySCF, in four functionals in SMD water, and in ωB97M-V also in C-PCM and a vacuum, 7 runs (2 to 11 atoms): 5 to 300 s each on 4 vCPUs (AMD EPYC, Intel Xeon).", "vibrations by B3LYP-D4 in C-PCM water, in PySCF (11 atoms): 111 s on 16 vCPUs (AMD EPYC).", "a search of outer waters by a learned potential (OrbMol-v2, with a cheap continuum), 3 runs (40 to 47 atoms): 505 to 712 s each on 32 vCPUs (AMD EPYC).", "relaxation with outer waters by B3LYP-D4 in C-PCM water, in PySCF, 3 runs (40 to 47 atoms): 821 to 924 s each on 16 vCPUs (AMD EPYC, Intel Xeon).", "vibrations with outer waters by B3LYP-D4 in C-PCM water, in PySCF, 3 runs (40 to 47 atoms): 1,609 to 1,863 s each on 32 vCPUs (AMD EPYC, Intel Xeon).", "def2-TZVPD single points in PySCF, in three functionals in SMD water, 3 runs (40 to 47 atoms): 511 to 1,041 s each on 16 vCPUs (AMD EPYC, Intel Xeon).", "a search for forms with more bound waters by a learned potential (OrbMol-v2, with a cheap continuum), with single points by B3LYP-D4 in C-PCM water in PySCF (10 atoms): 29 s on 8 vCPUs (Intel Xeon).", "relaxation by B3LYP-D4 in C-PCM water, in PySCF (2 atoms): 17 s on 4 vCPUs (AMD EPYC)."]}